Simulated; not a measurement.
{"formula": "TiMnIrAl", "space_group": "I-4m2", "property": "magnetic ground state among collinear orders", "method": {"name": "r²SCAN", "program": "dft", "known_error": "On insulators without a U in our tests, it told rightly whether a magnet has a net moment or is an antiferromagnet in 124 of 135, missed measured ordered moments by 0.4 μB on average, and gave an order to 9 of 22 that really have none. Its competing phases and elements may have used one too. Put on one zero, their energies agreed within 0.13 meV per atom in nine of ten, but about one magnetic run in fifty ended in another state."}, "notes": ["The moments are spins alone, and a site's is that within a sphere whose radius is about 0.4 of its atom's shortest bond.", "The values with spin–orbit coupling rest on a further run, with no atom moved and the spins started along c. All the others leave it out."], "caution": "Some of these results are doubtful; see the notes after them.", "structure": {"cell": {"a": 4.419, "c": 5.902}, "sites": [["Ti", "2a", 0, 0, 0], ["Mn", "2c", 0, 0.5, 0.25], ["Ir", "2d", 0, 0.5, 0.75], ["Al", "2b", 0, 0, 0.5]], "relaxed_in": "r²SCAN", "starting_structure": "a calculated one from the Open Quantum Materials Database"}, "values": {"magnetic_order": "antiferromagnetic", "kind_of_order_is_decided_in_this_method": true, "net_moment_μB_per_formula_unit": 0.0, "site_moments_μB": {"Mn": [3.61, -3.61]}, "with_spin_orbit": {"sizes_of_spin_moments_μB": {"Mn": 3.62}}, "without_it_on_the_same_k_points": {"sizes_of_spin_moments_μB": {"Mn": 3.62}}, "list_of_orders": [{"order": "spins opposed in 2/3 of the Mn–Mn pairs at 4.33 Å and none at 6.12 Å", "energy_meV_per_magnetic_atom": -158}, {"order": "the ground state's order (spins opposed in 2/3 of the Mn–Mn pairs at 4.33 Å and 1/3 at 6.12 Å)", "energy_meV_per_magnetic_atom": -152}, {"order": "spins opposed in half of the Mn–Mn pairs at 4.33 Å and all at 6.12 Å", "energy_meV_per_magnetic_atom": -73}, {"order": "parallel spins on Mn with Ti opposed", "energy_meV_per_magnetic_atom": 0}]}, "ground_state": {"method": "r²SCAN", "program": "dft", "energy_above_hull_meV_per_atom": 0}, "notes_on_the_results": {"notes": ["By their coarse meshes of k-points, the list's energies can be several meV off.", "The crystal's relaxation began in space group F-43m with 4 atoms in the primitive cell, and didn't keep that symmetry.", "Spins are opposed in half of the Mn–Mn pairs at 4.30 Å and in all at 4.42 Å. The spins form (111) layers 1.4 Å apart, two up and two down. In the usual cubic axes of the undistorted crystal, they are (210) layers.", "This is the lowest state found from five collinear starts. The list's distances and energies, per Mn, are from rougher runs with fewer k-points, on the structure relaxed from parallel spins. With the two compared states relaxed and with the full k-points, this state lies 184 meV per Mn below the state whose large Mn spins are parallel. The order that is lowest in the list ends 13.1 meV per Mn above this one.", "Calculated moments can open a gap as narrow as this crystal's in one that is really a metal, as r²SCAN's do in TaSe₂, though a real gap may also be wider."]}}